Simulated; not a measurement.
{"formula": "Ca2Bi", "space_group": "I4/mmm", "property": "quasiparticle band gap", "method": {"name": "G₀W₀ from HSE06, without phonons or spin–orbit coupling", "program": "dft", "known_error": "In our tests on nine simple compounds of Tl, Pb or Bi, G₀W₀ from r²SCAN was 0.7 eV too wide on average without spin–orbit coupling, and a start from HSE06 adds about 0.25 eV."}, "notes": ["Spin–orbit coupling on Bi can narrow the gap by tenths of an eV or more where its p or d states form a band edge, above all a degenerate one.", "The DFT code gives the quasiparticle levels, and our own scripts extrapolate them in plane waves and k-points and interpolate them onto a denser mesh of k-points.", "Coordinates of k are in the reciprocal axes of the conventional cell."], "caution": "Some of these results are doubtful; see the notes after them.", "values": {"band_gap_eV": 0.74, "gap_type": "indirect", "valence_top_at": "near k = (0.31, 0.31, 1)", "conduction_bottom_at": "zone-boundary point k = (0.5, 0.5, 0.5)", "least_direct_gap_eV": 0.99, "least_direct_gap_at": "zone-boundary point k = (0.5, 0.5, 0.5)", "numerical_error_eV": 0.05, "quasiparticle_weight_at_valence_top": 0.74, "quasiparticle_weight_at_conduction_bottom": 0.74, "gap_between_the_same_states_in_HSE06_eV": 0.46, "gap_between_the_same_states_with_bare_exchange_eV": 4.6, "band_gap_with_spin_orbit_eV": null}, "structure": {"cell": {"a": 4.811, "c": 16.891}, "sites": [["Ca", "4c", 0, 0.5, 0], ["Ca", "4e", 0, 0, 0.1741], ["Bi", "4e", 0, 0, 0.3635]], "relaxed_in": "r²SCAN+rVV10", "starting_structure": "a calculated one from the Materials Project"}, "ground_state": {"method": "r²SCAN+rVV10", "program": "dft", "energy_above_hull_meV_per_atom": 0, "band_gap_eV": 0.13, "band_gap_with_spin_orbit_eV": 0.12, "magnetic_order": "none"}, "notes_on_the_results": {"notes": ["On 144 k-points, with the screening and the empty bands cut off at 100 eV, G₀W₀'s gap is an unconverged 0.74 eV. Extrapolating the mesh, from 75 and 144 points, changes that by 0.00 eV. Extrapolating the basis, by runs with harder PAW files and cutoffs of up to 260 eV on a coarser mesh, and by a remainder that is fitted to higher cutoffs in small cells, changes it by 0.00 eV. An edge lies between the mesh's points, where the correction is interpolated. The numerical error is about ±0.05 eV, mostly from the basis.", "The gap with spin–orbit coupling isn't given as a value. The coupling leaves r²SCAN with a least direct gap of 0.27 eV, too narrow to rule out an inversion of the bands. Adding its shifts all the same would leave 0.73 eV, which may be far out. If the bands are inverted, the shifts go to the wrong states, and that figure is too wide by about twice r²SCAN's inverted gap."]}, "run_times": {"this_property": ["G₀W₀@HSE06 quasiparticle energies with their ground state, 4 runs (6 atoms): from 27 s (75 k-points, 479 bands, 100 eV screening cutoff) to 1.7 min (16 k-points, 1,904 bands, 260 eV screening cutoff) on 16 vCPUs (AMD EPYC), summing to 3.6 min.", "G₀W₀@HSE06 quasiparticle energies with their ground state (6 atoms, 144 k-points, 479 bands, 100 eV screening cutoff): 44 s on 60 vCPUs (Intel Xeon).", "G₀W₀@HSE06 quasiparticle energies with their ground state (6 atoms, 16 k-points, 479 bands, 100 eV screening cutoff): 38 s on 4 vCPUs (AMD EPYC).", "r²SCAN+rVV10 single point with band energies, 2 runs (6 atoms, 147 k-points): 7 s (bands at 1 k-point) and 10 s (bands at 30 k-points) on 4 vCPUs (AMD EPYC).", "r²SCAN single point, 2 runs (6 atoms): 4 s (75 k-points) and 11 s (243 k-points) on 4 vCPUs (AMD EPYC).", "r²SCAN single point with band energies, 2 runs (6 atoms, 147 k-points): 6 s (bands at 10 k-points) and 13 s (bands at 67 k-points) on 4 vCPUs (AMD EPYC).", "r²SCAN+SOC single point with band energies (6 atoms, 72 k-points, with a search for the band edges over many further k-points): 7 s on 16 vCPUs (AMD EPYC).", "r²SCAN+SOC single point with band energies (6 atoms, 72 k-points, bands at 8 k-points): 14 s on 4 vCPUs (AMD EPYC).", "r²SCAN single point with band energies, 2 runs (6 atoms): 5 s (72 k-points, bands at 8 k-points) and 7 s (147 k-points, bands at 2 k-points) on 4 vCPUs (AMD EPYC).", "Together these used 1.9 vCPU-hours."]}}